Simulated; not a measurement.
{"material": "amorphous Al₉₀Ti₁₀ oxide", "family": "amorphous high-κ oxides", "design": {"base": "Al", "second": "Ti", "second_percent": 10, "third": null, "third_percent": 0, "fourth": null, "fourth_percent": 0, "nitrogen": 0}, "nominal_atomic_percent": {"Al": 35.29, "O": 60.78, "Ti": 3.92}, "method": "One cell of this glass, which learned potentials quenched from the melt and DFT then relaxed. One cell's values scatter about the glass's. Springs kept the hot anions from pairing. So fast a quench leaves more disorder than a real glass has, and the composition may really crystallise or unmix. VASP then calculated the cells in r²SCAN+rVV10 at one k-point, without spin. A cell counts as relaxed if no force is over 0.15 eV/Å. A learned potential proposes how the ions follow a strain or a field, and directions in which it slides are pinned. That can leave one cell's modulus a fifth too high. The moduli are Voigt's averages, an upper bound. Neighbours are counted within 1.32 times the cation's usual distance to its three nearest anions, and their means are over the cations. The mean bond length averages each kind of bond's median. The formation energy is from the elements' crystals and molecules, whose runs had their own cutoff and k-meshes, with no correction. The electrons' responses are plain r²SCAN's. The spectrum is of independent electrons on a finer mesh, with the empty bands raised by HSE06's shift. Tauc's line is fitted where α is 30,000 to 200,000 per cm, and no gap is given where it ends well below the cells' lowest transitions. The index is at 633 nm, from ε∞ in a finite field, with that spectrum's dispersion.", "check_against_measurements": {"summary": "Against measurements on dense films and bulk glasses of oxides and oxynitrides, this method's mean error, and its root-mean-square error in a change, were: density 1% low and 5% (45 cases); Young's modulus 18% low and 21% (29 cases); index 1% high and 3% (34 cases); dielectric constant κ 3% low and 37% (76 cases); Tauc gap 13% low and 23% (31 cases, and 1 with no value). Over amorphous materials of all sorts, they were 1% high and 2% for 50 bond lengths, and 1% high and 13% for 53 coordination numbers. No formation energy or thermal conductivity was compared.", "properties": {"density": {"bar": "met", "least_change_taken_as_resolved": "12%"}, "Young's modulus": {"bar": "missed, with an error in a change of 21% (23% among films), against a bar of 11% and 64% for predicting no change", "least_change_taken_as_resolved": "26%"}, "refractive index": {"bar": "missed, with an error in a change of 4.1% among films, against a bar of 3.5% and 19% for predicting no change", "least_change_taken_as_resolved": "7%"}, "dielectric constant κ": {"bar": "missed, with an error in a change of 37% (45% among films), against a bar of 15% and 90% for predicting no change", "least_change_taken_as_resolved": "57%"}, "Tauc gap": {"bar": "missed, with an error in a change of 23%, against a bar of 9% and 39% for predicting no change", "least_change_taken_as_resolved": "26%"}, "mean bond length": {"bar": "missed, with an error in a change of 2.7% among films, against a bar of 2% and 22% for predicting no change", "least_change_taken_as_resolved": "4%"}, "mean coordination number": {"bar": "missed, with an error in a change of 13% (15% among films), against a bar of 10% and 69% for predicting no change", "least_change_taken_as_resolved": "17%"}}}, "atoms_in_the_cell": {"Al": 36, "O": 62, "Ti": 4}, "density_g_per_cm3": 3.246, "youngs_modulus_gpa": 140.716, "mean_coordination": 4.55, "mean_bond_length_angstrom": 1.819, "formation_energy_ev_per_atom": -3.187, "bulk_modulus_gpa": 121.396, "shear_modulus_gpa": 53.84, "failures": [], "structure_from_the_learned_potential": {"cubic_cell_side_angstrom": 10.309, "positions_angstrom": {"Al": [[6.908, 8.158, 6.502], [5.471, 7.201, 3.694], [0.757, 9.658, 7.866], [9.948, 6.088, 1.139], [6.046, 2.7, 2.407], [5.913, 10.034, 2.641], [3.171, 0.519, 1.303], [4.456, 1.041, 8.609], [6.819, 1.177, 10.106], [9.726, 2.595, 6.19], [7.026, 2.933, 7.476], [1.893, 0.567, 5.09], [8.72, 2.176, 3.393], [2.572, 6.036, 2.442], [8.888, 8.885, 9.67], [1.694, 2.018, 9.357], [8.356, 6.298, 3.332], [2.108, 3.096, 6.813], [3.866, 3.522, 0.848], [9.69, 3.391, 0.988], [8.934, 5.746, 6.186], [3.264, 3.087, 3.579], [0.611, 7.169, 8.338], [5.66, 8.701, 9.241], [7.131, 4.268, 0.028], [1.558, 4.604, 9.399], [7.017, 7.367, 1.097], [2.866, 8.883, 3.265], [1.225, 8.34, 0.398], [6.355, 5.492, 7.344], [4.296, 8.854, 6.166], [4.511, 1.713, 6.102], [6.241, 4.209, 4.797], [0.402, 4.349, 3.818], [8.035, 0.028, 4.95], [9.344, 1.613, 9.19]], "O": [[6.63, 5.832, 3.652], [0.603, 4.643, 0.527], [8.933, 0.817, 2.313], [9.685, 8.66, 8.124], [4.94, 3.571, 3.552], [1.259, 8.063, 3.874], [1.211, 0.578, 3.473], [0.958, 9.596, 6.12], [5.666, 8.152, 5.144], [8.085, 2.611, 0.03], [2.032, 9.458, 1.581], [7.624, 6.701, 7.177], [7.835, 9.562, 6.425], [6.186, 8.26, 2.382], [8.53, 4.807, 0.973], [7.558, 4.475, 6.126], [0.597, 0.928, 8.43], [6.284, 1.126, 1.575], [8.55, 7.211, 1.846], [6.021, 1.988, 8.639], [0.274, 2.107, 0.15], [10.023, 6.982, 9.871], [8.256, 0.262, 9.525], [2.558, 4.574, 6.06], [2.099, 6.014, 8.563], [4.783, 5.667, 8.38], [5.183, 5.372, 5.946], [7.358, 3.253, 3.408], [0.15, 6.685, 6.659], [9.302, 9.321, 4.105], [1.427, 6.907, 1.442], [2.148, 4.504, 3.384], [5.635, 3.464, 0.825], [4.511, 0.167, 6.968], [1.056, 1.983, 5.942], [8.77, 6.964, 4.882], [6.993, 4.38, 8.574], [4.176, 9.996, 2.474], [9.978, 5.662, 3.001], [10.009, 9.223, 0.747], [5.5, 8.264, 7.59], [5.42, 10.306, 9.748], [2.827, 3.443, 9.811], [6.596, 0.377, 4.063], [3.597, 5.239, 1.211], [10.059, 3.098, 2.759], [6.213, 5.932, 0.436], [8.73, 2.376, 7.633], [9.974, 4.238, 5.442], [3.721, 7.199, 3.202], [5.943, 2.686, 6.009], [3.293, 2.262, 1.962], [8.861, 1.606, 5.029], [3.486, 2.265, 7.534], [3.064, 0.927, 9.869], [3.238, 9.623, 4.866], [3.258, 1.924, 4.877], [7.238, 8.243, 9.924], [1.028, 3.42, 8.184], [4.417, 7.875, 10.213], [3.166, 7.478, 6.378], [1.696, 8.589, 8.969]], "Ti": [[10.23, 9.962, 2.548], [3.49, 5.852, 6.895], [4.494, 6.162, 10.107], [0.095, 8.136, 5.177]]}}, "structure_relaxed_by_dft": {"cubic_cell_side_angstrom": 10.33, "positions_angstrom": {"Al": [[6.916, 8.173, 6.505], [5.485, 7.222, 3.693], [0.771, 9.68, 7.884], [9.963, 6.105, 1.136], [6.056, 2.72, 2.407], [5.927, 10.063, 2.637], [3.171, 0.527, 1.326], [4.465, 1.049, 8.644], [6.839, 1.179, 10.127], [9.749, 2.593, 6.196], [7.042, 2.932, 7.484], [1.897, 0.563, 5.104], [8.734, 2.179, 3.398], [2.573, 6.051, 2.449], [8.916, 8.893, 9.693], [1.702, 2.024, 9.382], [8.379, 6.313, 3.335], [2.11, 3.105, 6.828], [3.866, 3.532, 0.854], [9.704, 3.407, 0.977], [8.948, 5.757, 6.199], [3.272, 3.098, 3.601], [0.61, 7.184, 8.358], [5.685, 8.726, 9.255], [7.138, 4.278, 0.021], [1.557, 4.613, 9.416], [7.027, 7.379, 1.097], [2.881, 8.9, 3.279], [1.238, 8.362, 0.408], [6.368, 5.496, 7.357], [4.301, 8.876, 6.181], [4.513, 1.718, 6.13], [6.254, 4.21, 4.809], [0.396, 4.358, 3.815], [8.068, 0.016, 4.949], [9.367, 1.614, 9.206]], "O": [[6.648, 5.854, 3.662], [0.591, 4.664, 0.514], [8.948, 0.817, 2.32], [9.715, 8.69, 8.143], [4.95, 3.585, 3.563], [1.283, 8.053, 3.916], [1.215, 0.57, 3.479], [0.964, 9.616, 6.134], [5.671, 8.167, 5.151], [8.098, 2.621, 0.022], [2.048, 9.467, 1.597], [7.63, 6.715, 7.177], [7.871, 9.561, 6.421], [6.191, 8.284, 2.375], [8.539, 4.824, 0.96], [7.571, 4.479, 6.138], [0.608, 0.927, 8.457], [6.298, 1.142, 1.576], [8.564, 7.23, 1.848], [6.042, 1.982, 8.652], [0.269, 2.121, 0.144], [10.031, 7.018, 9.895], [8.284, 0.258, 9.561], [2.569, 4.585, 6.079], [2.097, 6.029, 8.586], [4.799, 5.695, 8.398], [5.192, 5.374, 5.966], [7.368, 3.257, 3.422], [0.136, 6.694, 6.688], [9.341, 9.335, 4.105], [1.423, 6.924, 1.447], [2.146, 4.51, 3.386], [5.638, 3.484, 0.827], [4.489, 0.168, 6.995], [1.062, 1.982, 5.956], [8.803, 6.967, 4.887], [6.998, 4.381, 8.587], [4.187, 10.028, 2.494], [9.994, 5.668, 2.992], [10.042, 9.248, 0.752], [5.52, 8.3, 7.601], [5.437, 10.328, 9.773], [2.824, 3.459, 9.84], [6.635, 0.365, 4.058], [3.597, 5.254, 1.215], [10.066, 3.107, 2.755], [6.218, 5.946, 0.429], [8.752, 2.374, 7.642], [9.99, 4.238, 5.442], [3.733, 7.215, 3.2], [5.95, 2.689, 6.023], [3.305, 2.271, 1.978], [8.891, 1.597, 5.031], [3.488, 2.278, 7.56], [3.075, 0.941, 9.91], [3.241, 9.639, 4.881], [3.267, 1.925, 4.895], [7.256, 8.258, 9.946], [1.033, 3.43, 8.2], [4.438, 7.89, 10.222], [3.178, 7.496, 6.417], [1.703, 8.607, 8.996]], "Ti": [[10.252, 9.992, 2.545], [3.504, 5.864, 6.915], [4.497, 6.176, 10.129], [0.09, 8.148, 5.194]]}}, "run_times": ["melt and quench on the learned potential PET-MAD-S 1.6 (with VASP's single points, to correct its pressure), 6 runs (102 atoms): 6,731 to 7,013 s each on 4 vCPUs (AMD EPYC).", "r²SCAN+rVV10 relaxation in VASP, 6 runs (102 atoms): 278 to 685 s each on 16 vCPUs (AMD EPYC, Intel Xeon).", "r²SCAN response to a field in VASP, 4 runs (102 atoms): 562 to 1,607 s each on 16 vCPUs (AMD EPYC, Intel Xeon).", "r²SCAN+rVV10 force constants in VASP, 4 runs (102 atoms): 530 to 889 s each on 16 vCPUs (AMD EPYC).", "r²SCAN+rVV10 elastic constants in VASP, 6 runs (102 atoms): 669 to 1,387 s each on 16 vCPUs (AMD EPYC, Intel Xeon).", "HSE06 levels in VASP, 4 runs (102 atoms): 105 to 426 s each on 16 vCPUs (AMD EPYC, Intel Xeon).", "r²SCAN optical spectrum in VASP, 4 runs (102 atoms): 461 to 721 s each on 16 vCPUs (AMD EPYC, Intel Xeon)."]}